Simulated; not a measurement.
{"formula": "HgGa4Sb4Te", "space_group": "R3m", "property": "point defect", "of": {"defect": "Si on Ga's site", "site": ["Ga", "3a", 0, 0, 0.3993]}, "method": {"name": "r²SCAN+rVV10 supercell at one k-point, searched from several starting structures in PBEsol, corrected for its size, and set against HSE06's band edges", "program": "VASP 6.6.1, with our DFT code for the band edges and the permittivity, and pydefect 0.10.1 for the correction"}, "notes": ["The remaining notes are on the crystal's structure and ground state.", "Without spin–orbit coupling, a narrow gap in r²SCAN+rVV10 of a compound of Sb, Te, Hg or Tl can be too wide as well as too narrow.", "With spin–orbit coupling a gap in r²SCAN+rVV10 is usually too narrow, so it needn't be nearer the real one than the gap without."], "caution": "Some of these results are doubtful; see the notes after them.", "structure": {"cell": {"a": 4.352, "c": 54.059}, "sites": [["Hg", "3a", 0, 0, 0], ["Ga", "3a", 0, 0, 0.196], ["Ga", "3a", 0, 0, 0.3993], ["Ga", "3a", 0, 0, 0.594], ["Ga", "3a", 0, 0, 0.7976], ["Sb", "3a", 0, 0, 0.0502], ["Sb", "3a", 0, 0, 0.245], ["Sb", "3a", 0, 0, 0.4483], ["Sb", "3a", 0, 0, 0.8466], ["Te", "3a", 0, 0, 0.6425]], "relaxed_in": "r²SCAN+rVV10", "starting_structure": "a calculated one, made by putting other elements into a structure from the Materials Project or the Crystallography Open Database and relaxing it with the learned potential PET-OMat"}, "values": {"host_band_gap_eV": 0.57, "stable_charges": [1, 0], "transition_levels": [{"charges": "+1/0", "above_valence_band_eV": 0.57, "below_conduction_band_eV": 0.0, "kind": "shallow donor"}], "formation_energy_with_fermi_level_at_valence_band_top_eV": {"+1": 0.33, "0": 0.9}, "formation_energy_with_fermi_level_in_mid_gap_eV": 0.61, "growth_for_these_energies": {"favours_the_defect": "most", "chemical_potentials_from_elements_at_0_K_eV": {"Si": 0.0, "Ga": -0.41}, "in_equilibrium_with": ["the phases into which the crystal would decompose, in its place", "elemental Sb", "elemental Si", "solid GaSb from the Materials Project"]}}, "ground_state": {"method": "r²SCAN+rVV10", "program": "our DFT code", "energy_above_hull_meV_per_atom": 15, "magnetic_order": "none"}, "notes_on_the_results": {"notes": ["Charges from +1 to −1 were calculated, in a supercell of 70 atoms whose images lie 11.5 Å apart. There, at one mean-value k-point, away from Γ, VASP relaxed 13 defect structures with PBEsol, and then, with r²SCAN+rVV10, the best at each charge that the defect held. A relaxation stops, often at its first step in the second functional, once it is predicted to gain under 4 meV more in the first or 8 meV in the second, and that gain is counted. One that runs out of steps may have up to 50 meV left. The size correction (after Kumagai and Oba) uses a static permittivity of 15.3 to 15.4 by axis, from our DFT code's perturbation theory with r²SCAN. That functional gives this crystal a direct gap of only 0.22 eV, so the permittivity is a rough one, from a coarse k-mesh that avoids the points of high symmetry. Of three sites it is on the one that is lowest at a charge of +1, by 0.08 and 0.14 eV in PBEsol. Its other charges were started only there, and on another site its levels may differ. Of the four sites that Ga has, only three were calculated.", "Aligned by the mean electrostatic potential, HSE06's valence-band top lies 0.16 eV below r²SCAN+rVV10's, and its conduction-band bottom 0.22 eV above r²SCAN+rVV10's, whose gap is 0.20 eV with the supercell's settings. Spin–orbit coupling is left out, and may narrow that gap by up to a few tenths of an eV. Unless it is said below, a deep level stays put while those edges move, so its depth changes by that edge's shift.", "The level (+1/0) is shallow: no deeper state of its electron was found by a search that began in PBEsol, and a hydrogen-like model with a calculated band mass of 0.054 free-electron masses binds it by under 0.01 eV.", "At a charge of +1, it has 4 Sb at 2.61 to 2.64 Å, where Ga had 4 Sb at 2.65 Å.", "These energies put the crystal 15 meV per atom above its competing phases of other formulas, which is within the functional's error, so it is taken as level with them, which narrows the chemical potentials' range or fixes them.", "At a charge of −1 the extra electrons spread widely from each of the search's usual starting structures that settled in PBEsol, whose conduction band lies too low. So four distorted starting structures were relaxed again at a k-point where that band lies 0.51 eV higher. The lowest structure that kept those electrons localised was relaxed in r²SCAN+rVV10 at the usual k-point, and kept them there too.", "These further numbers aren't settled. A state at a charge of 0 isn't counted, since some of the charge is in a band. If it is counted, then by r²SCAN+rVV10's own states, at +1, 0 and −1, (+1/0) lies 0.41 eV inside the conduction band. A carrier in a wide orbital is counted from its band edge there, and moves with it from r²SCAN to HSE06. The energy of so spread an electron depends on the cell. At its one k-point, the perfect crystal's lowest empty level lies 0.58 eV above the conduction-band bottom.", "With the Fermi level at the valence-band top, the formation energy is 2.51 eV at a charge of −1. By these runs that charge is never stable, and in a larger cell the defect may not keep it.", "With so narrow a gap in r²SCAN the bands are far from parabolic, so the band mass is rough, and so is a shallow level's depth. Only the nearest neighbours are listed, so longer bonds may be left out."], "on_the_method": {"known_error": "Twenty donors' levels were 0.15 eV from measured ones on average, but the seven deeper than 0.1 eV were 0.4 off and the worst 1.4; formation energies were 0.5 eV off for Schottky and Frenkel pairs, nearly all in halides, and a like calculation of neutral oxygen vacancies was 0.8 eV off."}}, "run_times": {"this_property": ["Our DFT code, r²SCAN single point, 2 runs (10 atoms): 8 s (49 k-points) and 14 s (169 k-points) on 4 vCPUs (AMD EPYC).", "Our DFT code, r²SCAN single point with band energies, 3 runs (10 atoms, 100 k-points): from 12 s (bands at 3 k-points) to 18 s (bands at 55 k-points) on 4 vCPUs (AMD EPYC), summing to 47 s.", "Our DFT code, HSE06 single point with band energies, 2 runs (10 atoms, 64 k-points, bands at 3 k-points): 2.3 to 2.4 min each on 16 vCPUs (AMD EPYC).", "Our DFT code, r²SCAN single point with band energies (10 atoms, 100 k-points, bands at 4 k-points): 12 s on 4 vCPUs (Intel Xeon 6975P-C).", "Our DFT code, r²SCAN DFPT permittivity and Born charges with their ground state (10 atoms, 25 k-points): 5.8 min on 4 vCPUs (AMD EPYC 9R45).", "Our DFT code, r²SCAN DFPT Γ-point phonons with their ground state (10 atoms, 25 k-points): 52 min on 4 vCPUs (Intel Xeon 6975P-C).", "pydefect, finite-size charge corrections, 13 runs: 2 to 4 s each on 4 vCPUs (Intel Xeon), summing to 28 s.", "Its runs, timed or not, include those on the perfect crystal, and any on an element, but not those behind its hull of competing phases."]}}